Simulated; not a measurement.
{"title": "On bare bixbyite In₂O₃(111), one In atom takes 1 tfac", "sort": "removal by an acid", "process": "A model of a step in thermal atomic layer etching. Materials and reagents are varied systematically, so this pair needn't be a known or workable etch.", "surface": "bare bixbyite In₂O₃(111). The reacting atom is one of the top In atoms, chosen for its low coordination. It starts with 5 O as neighbours.", "notation": "Each energy is that of its equation's right side less the left, so it's negative where energy is released. What isn't in square brackets is a gas. tfac is trifluoroacetylacetonate.", "series": [{"series": "On oxides, a metal atom takes 1 tfac", "what_changes": "the surface", "here": "bare bixbyite In₂O₃(111)"}, {"series": "On the (111) face of a bixbyite oxide, a metal atom takes 1 tfac", "what_changes": "the compound", "here": "In₂O₃"}, {"series": "On bare bixbyite In₂O₃(111), one In atom takes 1 of an anionic ligand", "what_changes": "the ligand", "here": "tfac"}, {"series": "On bare bixbyite In₂O₃(111), one In atom takes one tfac after another", "what_changes": "their number", "here": 1}], "method": {"slab": "The slab was cut from the bulk crystal, with 3 trilayers, of which the lowest is held. Its back is bare and relaxed. For this record DFT relaxed all but the 40 held atoms of the slab's 120 (In₄₈O₇₂), in a periodic cell of 14.32 by 14.32 Å at 120° (1.78 nm²) that is 27.5 Å high.", "dft": "Plane-wave PAW DFT in our DFT code, with a cutoff of 570 eV (around which the plane waves fade out), the Γ point alone, Gaussian smearing of 0.02 eV and a dipole correction. Each gas is one molecule in a box, at the same cutoff. Structures were converged on r²SCAN+rVV10's own forces, to 0.03 eV/Å unless a doubt says otherwise, by our optimiser, in which a learned potential only chooses the next point. Each energy is then a single point with a search for lower electronic states, magnetic ones included. The values in HSE06-D3(BJ), rev-vdW-DF2, RPBE and ωB97M-V are such single points on r²SCAN+rVV10's structures, and not those methods' own minima or saddles. RPBE has no dispersion term, so can put a state that dispersion binds, as it does a large adsorbed molecule, far too high.", "search": "Each changed surface was searched with the potential PET-MAD-S 1.6, learned from r²SCAN without spin, with D3(BJ) added, in 432 relaxations from random starts, short hot dynamics, ligands placed anew, hops of anions and hops of protons. Only forms in which every ligand is whole and bonded to the reacting atom, and no other metal atom has moved by over 1.6 Å, were counted. Those counts include a deeper search, from new starts and with more moves of anions, for the surface with 1 tfac on its In atom and 1 H on its O atoms. More starts were then made from these states' forms and their relatives' (with other ligands, or more or fewer, on this slab or a like one), and most were first relaxed and ranked with a second learned potential. Such a start led DFT to the given form of [the surface with 1 tfac on its In atom and 1 H on its O atoms]. This record's counts and times leave out that ranking, and the starts that weren't kept. Molecules' shapes and spins were searched with the learned potential OrbMol-v2. DFT relaxed the lowest one or few of each, and its own lowest is given. A lower form may exist."}, "known_errors": ["This sort missed our check against whether acetylacetone etches oxide powders continuously, a little or not at all, which tests only an order. Over 9 cases, the energy of an atom's whole removal from one flat face in r²SCAN+rVV10 put 7 of 20 like pairs (35%) in the measured order, where the mark was 75% and chance gives 50%. So these energies alone don't tell which oxides an acid etches. No other acid was tested. Split afterwards, 4 of 6 pairs of one valence were right, but only 3 of the other 14. The likely reason is that these energies lack the entropy of the gas that is used up, and so favour a metal that takes more ligands.", "A search with twice the effort and another seed led DFT to a form of one of the changed surfaces over 0.1 eV lower in 11 of 46 repeated cases (by up to 1.33 eV). Those repeats were made without any deeper search. On halides, slabs with 1.5 to 2.1 times the atoms changed 12 cases' energies by 0.076 eV on average (2.1% of their mean size), and by at most 0.22. VASP, on the same structures and where it found the same total moments, changed 26 cases' energies by 0.035 eV on average (1.3% of their mean size), and by at most 0.18. A finer k-mesh changed 24 cases' energies by 0.007 eV on average (0.2% of their mean size), and by at most 0.08.", "With two or more ligands on the atom, one search alone can miss a far lower form. ", "Molecules and crystals passed our check of the changes between like cases, against measured or tabulated enthalpies, which include the vibrations that these energies lack. r²SCAN+rVV10's mean errors, with their shares of the enthalpies' mean size, were 0.17 eV (5%) for 19 sublimations of halides, 0.10 eV (9%) for 13 gaseous dimers and adducts, 0.31 eV (33%) for 9 gas reactions that each exchange two to four F for Cl (half of it from InF₃ alone) and 0.33 eV (35%) for 4 reactions that form gaseous acetylacetonates. In the first two groups its values mostly lie above the enthalpies. On r²SCAN+rVV10's structures the four shares were 4, 8, 50 and 52% in HSE06-D3(BJ); 11, 10, 39 and 46% in rev-vdW-DF2; 43, 42, 41 and 53% in RPBE; 4, 5, 35 and 24% in ωB97M-V.", "Energies are electronic ones, extrapolated to no smearing, with no zero-point, thermal or entropy terms and no spin–orbit coupling. They hold for this slab and coverage, and the slab's size wasn't varied for this case.", "These are differences between minima. No barrier was calculated, nor any decomposition of the ligands, and each gas is the one written molecule, though some would condense or form larger ones."], "values": [{"quantity": "energy to take up the last ligand from its acid", "definition": "[the starting surface] + Htfac → [the surface with 1 tfac on its In atom and 1 H on its O atoms]", "eV": {"r²SCAN+rVV10": -2.37, "HSE06-D3(BJ)": -2.21, "rev-vdW-DF2": -1.68, "RPBE": -0.15, "ωB97M-V": -2.53}, "agreement": "The 4 methods with dispersion agree on the sign, and span 0.85 eV, or 36% of r²SCAN+rVV10's value. RPBE, without dispersion, has the same sign as r²SCAN+rVV10."}], "notes": ["In the search for the surface with 1 tfac on its In atom and 1 H on its O atoms, the learned potential met a form 0.62 eV below the given one, in which a ligand was no longer bonded to the reacting atom, and which DFT didn't calculate. That form was passed over, so the state may be metastable."], "states": {"about": "All of these are r²SCAN+rVV10's, unless a key names another method. An atom's number is its place in the cell, and a bonded neighbour is any atom within about 1.3 times the sum of the covalent radii. A slab's gap and edges are those of the whole thin slab at its k-points, surface states and underside included, so they aren't the material's own. The dipole is the whole cell's, and is positive where its positive end is on top. Numbers differ from state to state. Positions are those of the reacting atom, its ligands and their bonded neighbours, or of the atoms around a vacancy, with the vacuum along +z.", "each": [{"state": "the starting surface", "formula": "In₄₈O₇₂", "bonded_neighbours_Å": {"In107": "O116 2.10, O78 2.13, O109 2.13, O110 2.15, O89 2.30"}, "bonds_that_tie_it_to_the_surface_Å": {"In107": [2.1, 2.13, 2.13, 2.15, 2.3]}, "bader_charges_e": {"In107": 1.91}, "gap_eV": {"r²SCAN+rVV10": 1.42, "HSE06-D3(BJ)": 2.39}, "band_edges_from_the_vacuum_eV": {"r²SCAN+rVV10": {"highest_filled": -6.51, "lowest_empty": -5.09}, "HSE06-D3(BJ)": {"highest_filled": -7.19, "lowest_empty": -4.8}}, "dipole_e_Å": 0.0, "positions_Å": "O78 5.51 3.12 10.99; O89 3.23 4.23 12.35; In107 5.17 3.21 13.09; O109 6.97 2.15 13.48; O110 5.53 5.29 13.48; O116 3.66 1.83 13.58"}, {"state": "the surface with 1 tfac on its In atom and 1 H on its O atoms", "formula": "In₄₈C₅H₅O₇₄F₃", "other_starts_relaxed_by_dft_lie_higher_by_eV": [0.1, 0.1, 0.11, 0.32], "bonded_neighbours_Å": {"In107": "O116 2.10, O109 2.14, O110 2.16, O78 2.18, O89 2.33, O122 2.33", "H121": "O119 0.96"}, "bonds_that_tie_it_to_the_surface_Å": {"In107": [2.1, 2.14, 2.16, 2.18, 2.33]}, "ligands'_bonds_to_metal_atoms_Å": ["tfac: O122–In107 2.33, O131–In105 2.26"], "rise_from_its_starting_place_Å": 0.08, "bader_charges_e": {"In107": 1.98, "O122": -1.22, "O131": -1.25, "sum over the ligands": -0.77}, "gap_eV": {"r²SCAN+rVV10": 1.48, "HSE06-D3(BJ)": 2.47}, "band_edges_from_the_vacuum_eV": {"r²SCAN+rVV10": {"highest_filled": -6.34, "lowest_empty": -4.86}, "HSE06-D3(BJ)": {"highest_filled": -7.04, "lowest_empty": -4.58}}, "dipole_e_Å": 0.18, "positions_Å": "O78 5.53 3.10 11.02; O89 3.27 4.24 12.33; In102 3.69 6.25 12.93; In105 1.88 2.82 13.08; In107 5.18 3.21 13.17; O109 6.99 2.13 13.50; O110 5.60 5.32 13.36; O116 3.68 1.76 13.46; O119 -0.02 1.94 14.03; H121 -0.08 2.02 14.99; O122 4.35 3.70 15.30; C123 4.29 4.90 15.59; C124 5.51 5.51 16.31; F125 5.71 6.80 15.99; F126 5.31 5.45 17.64; F127 6.64 4.85 16.04; C128 3.17 5.76 15.44; C129 1.83 5.30 15.29; C130 0.74 6.23 15.77; O131 1.47 4.19 14.83; H132 3.29 6.76 15.84; H133 -0.23 5.91 15.39; H134 0.70 6.20 16.86; H135 0.96 7.26 15.49"}, {"state": "Htfac", "formula": "C₅H₅O₂F₃", "bonded_neighbours_Å": {"H1": "O11 1.02"}, "bader_charges_e": {"H1": 0.65, "O11": -1.19}}]}, "run_times": ["r²SCAN+rVV10 relaxation in our DFT code, with the learned potential PET-MAD choosing the steps, 6 runs (120 to 135 atoms): 43 to 508 s each on 16 vCPUs (AMD EPYC, AMD EPYC 9755, Intel Xeon).", "r²SCAN+rVV10 single point in our DFT code, with a search for lower electronic states, 6 runs (120 to 135 atoms): 70 to 254 s each on 16 vCPUs (AMD EPYC, AMD EPYC 9755, Intel Xeon).", "search for low forms with the learned potential PET-MAD and D3(BJ), 3 runs (122 to 135 atoms): 1,278 to 2,356 s each on 16 vCPUs (AMD EPYC, Intel Xeon).", "search for low forms with the learned potential PET-MAD and D3(BJ), 2 runs (120 to 122 atoms): 1,525 to 2,192 s each on 32 vCPUs (AMD EPYC).", "rev-vdW-DF2 single point in our DFT code, with a search for lower electronic states, 2 runs (120 to 135 atoms): 56 to 208 s each on 16 vCPUs (AMD EPYC, AMD EPYC 9755).", "RPBE single point in our DFT code, with a search for lower electronic states, 2 runs (120 to 135 atoms): 35 to 122 s each on 16 vCPUs (AMD EPYC, AMD EPYC 9755).", "HSE06-D3(BJ) single point in our DFT code, with a search for lower electronic states, 2 runs (120 to 135 atoms): 15 to 21 s each on one H100.", "ωB97M-V single point in our DFT code, with a search for lower electronic states (120 atoms): 31 s on one H200.", "ωB97M-V single point in our DFT code, with a search for lower electronic states (135 atoms): 41 s on one H100.", "search for a molecule's low forms with the learned potential OrbMol-v2 (15 atoms): 101 s on 8 vCPUs (AMD EPYC).", "r²SCAN+rVV10 relaxation of a molecule in our DFT code, with the learned potential OrbMol-v2 choosing the steps (15 atoms): 47 s on 16 vCPUs (AMD EPYC).", "r²SCAN+rVV10 single point of a molecule in our DFT code, with a search for lower electronic states (15 atoms): 43 s on 16 vCPUs (AMD EPYC).", "rev-vdW-DF2 single point of a molecule in our DFT code, with a search for lower electronic states (15 atoms): 20 s on 16 vCPUs (AMD EPYC).", "RPBE single point of a molecule in our DFT code, with a search for lower electronic states (15 atoms): 10 s on 16 vCPUs (AMD EPYC).", "HSE06-D3(BJ) single point of a molecule in our DFT code, with a search for lower electronic states (15 atoms): 19 s on one H200.", "ωB97M-V single point of a molecule in our DFT code, with a search for lower electronic states (15 atoms): 22 s on one H200."]}